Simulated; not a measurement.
{"series": "on several surfaces: first SnBr₄ binds at X–H and loses Br as HBr; and in this step the grafted group loses Br as HBr to another X–H", "what_changes": "the surface", "about": "These values are gathered from the members' own records, and the series may have further members that aren't given here. A pair of members is compared in the methods that have both. The methods disagree on it if two put it in opposite orders, each by more than any stated margin, and it's otherwise too close to tell if one is within that margin. Signs are counted likewise. A percentage is null where the mean size is within the margin. Agreement between methods doesn't show that they're right.", "quantities": [{"quantity": "the barrier from the lowest earlier minimum on the surface to the saddle, in eV", "methods_and_checks": [{"for": ["amorphous SiO₂ with 4.1 OH per nm²"], "about": "Plane-wave PAW DFT on slabs in the DFT code, with no zero-point terms. A learned potential proposed the structures, r²SCAN+rVV10 converged them, and any other method is a single point on those. This sort of step missed our check against measurements. Against 4 measured apparent activation energies, of silanes with silica's OH and of water with Al–CH₃, with zero-point terms added, r²SCAN+rVV10 was off by 0.27 eV on average (31% of their mean size), and too low in 2. On the same structures the error was 0.26 eV (30%) in HSE06-D3(BJ), 0.28 eV (33%) in rev-vdW-DF2, 0.48 eV (56%) in RPBE. Of 5 differences over 0.3 eV between those cases, r²SCAN+rVV10 had the right sign in 3, and was off by 0.45 eV (55%) on average. One reference was measured in supercritical CO₂, and one is our slope through two measured rates. No barrier of a metal precursor, or on a nitride, was checked. As a rough test of energies, one molecule's ligand exchanges in r²SCAN+rVV10 released this share of a whole cycle's measured heat, which includes the film's condensation: 72% for Al₂O₃. RPBE has no dispersion term, so can put a state that dispersion binds, as it does a large adsorbed molecule, far too high. The methods' agreement is therefore also counted without it. A value “on a cluster” is a hybrid's on the slab, corrected to the named method on a cluster that is cut from it, and so isn't independent of that hybrid's."}, {"for": ["hydroxylated rutile SnO₂(110), with 4.7 terminal OH and 4.7 bridging OH per nm²"], "about": "Plane-wave PAW DFT on slabs in the DFT code, with no zero-point terms. A learned potential proposed the structures, r²SCAN+rVV10 converged them, and any other method is a single point on those. This sort of step missed our check against measurements. Against 4 measured apparent activation energies, of silanes with silica's OH and of water with Al–CH₃, with zero-point terms added, r²SCAN+rVV10 was off by 0.27 eV on average (31% of their mean size), and too low in 2. On the same structures the error was 0.26 eV (30%) in HSE06-D3(BJ), 0.28 eV (33%) in rev-vdW-DF2, 0.48 eV (56%) in RPBE. Of 5 differences over 0.3 eV between those cases, r²SCAN+rVV10 had the right sign in 3, and was off by 0.45 eV (55%) on average. One reference was measured in supercritical CO₂, and one is our slope through two measured rates. No barrier of a metal precursor, or on a nitride, was checked. As a rough test of energies, one molecule's ligand exchanges in r²SCAN+rVV10 released this share of a whole cycle's measured heat, which includes the film's condensation: 72% for Al₂O₃. RPBE has no dispersion term, so can put a state that dispersion binds, as it does a large adsorbed molecule, far too high. The methods' agreement is therefore also counted without it."}], "members": [{"member": "amorphous SiO₂ with 4.1 OH per nm²", "note": "Its first exchange was kept to paired silanols, and so may be at another site than that exchange's own record has. It lies at whichever site of one amorphous patch its own search chose, so a difference from another member can be that of their sites.", "r²SCAN+rVV10": 1.21, "CCSD(T) on a cluster": 1.34, "HSE06-D3(BJ)": 1.41, "rev-vdW-DF2": 1.25, "RPBE": 1.38, "ωB97M-V": 1.36}, {"member": "hydroxylated rutile SnO₂(110), with 4.7 terminal OH and 4.7 bridging OH per nm²", "r²SCAN+rVV10": 1.15, "HSE06-D3(BJ)": 1.17, "rev-vdW-DF2": 1.03, "RPBE": 1.1, "ωB97M-V": 1.14}], "agreement": {"margin": 0.03, "all methods but CCSD(T) on a cluster and RPBE": {"on_each_member's_sign": {"agree": 2, "disagree": 0}, "on_each_pair's_order": {"agree": 1, "disagree": 0}}, "all methods": {"on_each_member's_sign": {"agree": 2, "disagree": 0}, "on_each_pair's_order": {"agree": 1, "disagree": 0}}, "HSE06-D3(BJ) against r²SCAN+rVV10": {"on_each_member's_sign": {"agree": 2, "disagree": 0}, "on_each_pair's_order": {"agree": 1, "disagree": 0}, "mean_difference": 0.11, "mean_absolute_difference_as_percent_of_the_mean_size": 9.3, "mean_absolute_difference_in_changes_between_members_as_percent_of_their_mean_size": 300.0}, "rev-vdW-DF2 against r²SCAN+rVV10": {"on_each_member's_sign": {"agree": 2, "disagree": 0}, "on_each_pair's_order": {"agree": 1, "disagree": 0}, "mean_difference": -0.04, "mean_absolute_difference_as_percent_of_the_mean_size": 6.8, "mean_absolute_difference_in_changes_between_members_as_percent_of_their_mean_size": 266.7}, "ωB97M-V against r²SCAN+rVV10": {"on_each_member's_sign": {"agree": 2, "disagree": 0}, "on_each_pair's_order": {"agree": 1, "disagree": 0}, "mean_difference": 0.07, "mean_absolute_difference_as_percent_of_the_mean_size": 6.8, "mean_absolute_difference_in_changes_between_members_as_percent_of_their_mean_size": 266.7}, "RPBE against r²SCAN+rVV10": {"on_each_member's_sign": {"agree": 2, "disagree": 0}, "on_each_pair's_order": {"agree": 1, "disagree": 0}, "mean_difference": 0.06, "mean_absolute_difference_as_percent_of_the_mean_size": 9.3, "mean_absolute_difference_in_changes_between_members_as_percent_of_their_mean_size": 366.7}}}, {"quantity": "the largest rise on the whole way from the reactants to the products, any desorption included, in eV", "methods_and_checks": [{"for": ["amorphous SiO₂ with 4.1 OH per nm²"], "about": "Plane-wave PAW DFT on slabs in the DFT code, with no zero-point terms. A learned potential proposed the structures, r²SCAN+rVV10 converged them, and any other method is a single point on those. This sort of step missed our check against measurements. Against 4 measured apparent activation energies, of silanes with silica's OH and of water with Al–CH₃, with zero-point terms added, r²SCAN+rVV10 was off by 0.27 eV on average (31% of their mean size), and too low in 2. On the same structures the error was 0.26 eV (30%) in HSE06-D3(BJ), 0.28 eV (33%) in rev-vdW-DF2, 0.48 eV (56%) in RPBE. Of 5 differences over 0.3 eV between those cases, r²SCAN+rVV10 had the right sign in 3, and was off by 0.45 eV (55%) on average. One reference was measured in supercritical CO₂, and one is our slope through two measured rates. No barrier of a metal precursor, or on a nitride, was checked. As a rough test of energies, one molecule's ligand exchanges in r²SCAN+rVV10 released this share of a whole cycle's measured heat, which includes the film's condensation: 72% for Al₂O₃. RPBE has no dispersion term, so can put a state that dispersion binds, as it does a large adsorbed molecule, far too high. The methods' agreement is therefore also counted without it. A value “on a cluster” is a hybrid's on the slab, corrected to the named method on a cluster that is cut from it, and so isn't independent of that hybrid's."}, {"for": ["hydroxylated rutile SnO₂(110), with 4.7 terminal OH and 4.7 bridging OH per nm²"], "about": "Plane-wave PAW DFT on slabs in the DFT code, with no zero-point terms. A learned potential proposed the structures, r²SCAN+rVV10 converged them, and any other method is a single point on those. This sort of step missed our check against measurements. Against 4 measured apparent activation energies, of silanes with silica's OH and of water with Al–CH₃, with zero-point terms added, r²SCAN+rVV10 was off by 0.27 eV on average (31% of their mean size), and too low in 2. On the same structures the error was 0.26 eV (30%) in HSE06-D3(BJ), 0.28 eV (33%) in rev-vdW-DF2, 0.48 eV (56%) in RPBE. Of 5 differences over 0.3 eV between those cases, r²SCAN+rVV10 had the right sign in 3, and was off by 0.45 eV (55%) on average. One reference was measured in supercritical CO₂, and one is our slope through two measured rates. No barrier of a metal precursor, or on a nitride, was checked. As a rough test of energies, one molecule's ligand exchanges in r²SCAN+rVV10 released this share of a whole cycle's measured heat, which includes the film's condensation: 72% for Al₂O₃. RPBE has no dispersion term, so can put a state that dispersion binds, as it does a large adsorbed molecule, far too high. The methods' agreement is therefore also counted without it."}], "members": [{"member": "amorphous SiO₂ with 4.1 OH per nm²", "note": "Its first exchange was kept to paired silanols, and so may be at another site than that exchange's own record has. It lies at whichever site of one amorphous patch its own search chose, so a difference from another member can be that of their sites.", "r²SCAN+rVV10": 1.26, "CCSD(T) on a cluster": 1.34, "HSE06-D3(BJ)": 1.41, "rev-vdW-DF2": 1.25, "RPBE": 1.38, "ωB97M-V": 1.36}, {"member": "hydroxylated rutile SnO₂(110), with 4.7 terminal OH and 4.7 bridging OH per nm²", "r²SCAN+rVV10": 1.42, "HSE06-D3(BJ)": 1.48, "rev-vdW-DF2": 1.24, "RPBE": 1.1, "ωB97M-V": 1.41}], "agreement": {"margin": 0.03, "all methods but CCSD(T) on a cluster and RPBE": {"on_each_member's_sign": {"agree": 2, "disagree": 0}, "on_each_pair's_order": {"agree": 0, "disagree": 0, "too_close_to_tell": 1}}, "all methods": {"on_each_member's_sign": {"agree": 2, "disagree": 0}, "on_each_pair's_order": {"agree": 0, "disagree": 1}}, "HSE06-D3(BJ) against r²SCAN+rVV10": {"on_each_member's_sign": {"agree": 2, "disagree": 0}, "on_each_pair's_order": {"agree": 1, "disagree": 0}, "mean_difference": 0.105, "mean_absolute_difference_as_percent_of_the_mean_size": 7.8, "mean_absolute_difference_in_changes_between_members_as_percent_of_their_mean_size": 56.2}, "rev-vdW-DF2 against r²SCAN+rVV10": {"on_each_member's_sign": {"agree": 2, "disagree": 0}, "on_each_pair's_order": {"agree": 0, "disagree": 0, "too_close_to_tell": 1}, "mean_difference": -0.095, "mean_absolute_difference_as_percent_of_the_mean_size": 7.1, "mean_absolute_difference_in_changes_between_members_as_percent_of_their_mean_size": 106.3}, "ωB97M-V against r²SCAN+rVV10": {"on_each_member's_sign": {"agree": 2, "disagree": 0}, "on_each_pair's_order": {"agree": 1, "disagree": 0}, "mean_difference": 0.045, "mean_absolute_difference_as_percent_of_the_mean_size": 4.1, "mean_absolute_difference_in_changes_between_members_as_percent_of_their_mean_size": 68.8}, "RPBE against r²SCAN+rVV10": {"on_each_member's_sign": {"agree": 2, "disagree": 0}, "on_each_pair's_order": {"agree": 0, "disagree": 1}, "mean_difference": -0.1, "mean_absolute_difference_as_percent_of_the_mean_size": 16.4, "mean_absolute_difference_in_changes_between_members_as_percent_of_their_mean_size": 275.0}}}, {"quantity": "the reaction energy, in eV", "methods_and_checks": [{"for": ["amorphous SiO₂ with 4.1 OH per nm²"], "about": "Plane-wave PAW DFT on slabs in the DFT code, with no zero-point terms. A learned potential proposed the structures, r²SCAN+rVV10 converged them, and any other method is a single point on those. This sort of step missed our check against measurements. Against 4 measured apparent activation energies, of silanes with silica's OH and of water with Al–CH₃, with zero-point terms added, r²SCAN+rVV10 was off by 0.27 eV on average (31% of their mean size), and too low in 2. On the same structures the error was 0.26 eV (30%) in HSE06-D3(BJ), 0.28 eV (33%) in rev-vdW-DF2, 0.48 eV (56%) in RPBE. Of 5 differences over 0.3 eV between those cases, r²SCAN+rVV10 had the right sign in 3, and was off by 0.45 eV (55%) on average. One reference was measured in supercritical CO₂, and one is our slope through two measured rates. No barrier of a metal precursor, or on a nitride, was checked. As a rough test of energies, one molecule's ligand exchanges in r²SCAN+rVV10 released this share of a whole cycle's measured heat, which includes the film's condensation: 72% for Al₂O₃. RPBE has no dispersion term, so can put a state that dispersion binds, as it does a large adsorbed molecule, far too high. The methods' agreement is therefore also counted without it. A value “on a cluster” is a hybrid's on the slab, corrected to the named method on a cluster that is cut from it, and so isn't independent of that hybrid's."}, {"for": ["hydroxylated rutile SnO₂(110), with 4.7 terminal OH and 4.7 bridging OH per nm²"], "about": "Plane-wave PAW DFT on slabs in the DFT code, with no zero-point terms. A learned potential proposed the structures, r²SCAN+rVV10 converged them, and any other method is a single point on those. This sort of step missed our check against measurements. Against 4 measured apparent activation energies, of silanes with silica's OH and of water with Al–CH₃, with zero-point terms added, r²SCAN+rVV10 was off by 0.27 eV on average (31% of their mean size), and too low in 2. On the same structures the error was 0.26 eV (30%) in HSE06-D3(BJ), 0.28 eV (33%) in rev-vdW-DF2, 0.48 eV (56%) in RPBE. Of 5 differences over 0.3 eV between those cases, r²SCAN+rVV10 had the right sign in 3, and was off by 0.45 eV (55%) on average. One reference was measured in supercritical CO₂, and one is our slope through two measured rates. No barrier of a metal precursor, or on a nitride, was checked. As a rough test of energies, one molecule's ligand exchanges in r²SCAN+rVV10 released this share of a whole cycle's measured heat, which includes the film's condensation: 72% for Al₂O₃. RPBE has no dispersion term, so can put a state that dispersion binds, as it does a large adsorbed molecule, far too high. The methods' agreement is therefore also counted without it."}], "members": [{"member": "amorphous SiO₂ with 4.1 OH per nm²", "note": "Its first exchange was kept to paired silanols, and so may be at another site than that exchange's own record has. It lies at whichever site of one amorphous patch its own search chose, so a difference from another member can be that of their sites.", "r²SCAN+rVV10": 1.26, "CCSD(T) on a cluster": 1.2, "HSE06-D3(BJ)": 1.41, "rev-vdW-DF2": 1.23, "RPBE": 1.0, "ωB97M-V": 1.24}, {"member": "hydroxylated rutile SnO₂(110), with 4.7 terminal OH and 4.7 bridging OH per nm²", "r²SCAN+rVV10": 1.42, "HSE06-D3(BJ)": 1.48, "rev-vdW-DF2": 1.24, "RPBE": 0.89, "ωB97M-V": 1.41}], "agreement": {"margin": 0.03, "all methods but CCSD(T) on a cluster and RPBE": {"on_each_member's_sign": {"agree": 2, "disagree": 0}, "on_each_pair's_order": {"agree": 0, "disagree": 0, "too_close_to_tell": 1}}, "all methods": {"on_each_member's_sign": {"agree": 2, "disagree": 0}, "on_each_pair's_order": {"agree": 0, "disagree": 1}}, "HSE06-D3(BJ) against r²SCAN+rVV10": {"on_each_member's_sign": {"agree": 2, "disagree": 0}, "on_each_pair's_order": {"agree": 1, "disagree": 0}, "mean_difference": 0.105, "mean_absolute_difference_as_percent_of_the_mean_size": 7.8, "mean_absolute_difference_in_changes_between_members_as_percent_of_their_mean_size": 56.2}, "rev-vdW-DF2 against r²SCAN+rVV10": {"on_each_member's_sign": {"agree": 2, "disagree": 0}, "on_each_pair's_order": {"agree": 0, "disagree": 0, "too_close_to_tell": 1}, "mean_difference": -0.105, "mean_absolute_difference_as_percent_of_the_mean_size": 7.8, "mean_absolute_difference_in_changes_between_members_as_percent_of_their_mean_size": 93.7}, "ωB97M-V against r²SCAN+rVV10": {"on_each_member's_sign": {"agree": 2, "disagree": 0}, "on_each_pair's_order": {"agree": 1, "disagree": 0}, "mean_difference": -0.015, "mean_absolute_difference_as_percent_of_the_mean_size": 1.1, "mean_absolute_difference_in_changes_between_members_as_percent_of_their_mean_size": 6.3}, "RPBE against r²SCAN+rVV10": {"on_each_member's_sign": {"agree": 2, "disagree": 0}, "on_each_pair's_order": {"agree": 0, "disagree": 1}, "mean_difference": -0.395, "mean_absolute_difference_as_percent_of_the_mean_size": 29.5, "mean_absolute_difference_in_changes_between_members_as_percent_of_their_mean_size": 168.8}}}]}